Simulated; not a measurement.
{"formula": "Ba2ZnO3", "space_group": "C2/c", "property": "point defect", "of": {"defect": "Li on Zn's site"}, "method": {"name": "DD-RSH-CAM supercell at one k-point, with the atoms held where r²SCAN left them after a search in PBEsol, and corrected for its size", "program": "VASP 6.6.1, with our DFT code for the band gap and the permittivities, and pydefect 0.10.1 for the correction", "known_error": "Four deep acceptors' levels were 0.4 to 1.2 eV deeper than measured."}, "notes": ["Charges from +1 to −1 were calculated, in a supercell of 72 atoms whose images lie 10.5 Å apart. There, at one mean-value k-point, away from Γ, VASP relaxed seven defect structures with PBEsol, and then, with r²SCAN, the best at each charge that the defect held. A relaxation stops, often at its first step in the second functional, once it is predicted to gain under 4 meV more in the first or 8 meV in the second, and that gain is counted. One that runs out of steps may have up to 50 meV left. The size correction (after Kumagai and Oba) uses a static permittivity of 17 to 22 by axis.", "This Li has no valence electron left to give once the defect's charge is −1, so at +1 the further holes are on the host's atoms, some of which may have formed a new bond. Only the nearest neighbours are listed, so longer bonds may be left out.", "In our tests on nine oxides of Zn, Cd or main-group metals, DD-RSH-CAM's gap was always wider than the measured one, by 0.7 eV on average. So this gap may be too wide, and levels may lie nearer one edge or both than is given.", "The remaining notes are on the crystal's structure and ground state.", "The gap in r²SCAN is typically 20 to 30% too narrow, by our tests."], "caution": "Some of these results are doubtful; see the notes after them.", "structure": {"cell": {"a": 5.849, "b": 11.374, "c": 12.585, "beta": 93.29}, "sites": [["Ba", "8f", 0.2336, 0.2051, 0.3474], ["Ba", "8f", 0.2409, 0.1037, 0.925], ["Zn", "8f", 0.2294, 0.4983, 0.8362], ["O", "4e", 0, 0.003, 0.25], ["O", "4e", 0, 0.4063, 0.25], ["O", "8f", 0.1818, 0.3297, 0.8669], ["O", "8f", 0.2271, 0.0985, 0.5352]], "relaxed_in": "r²SCAN", "starting_structure": "a measured one from the Crystallography Open Database"}, "values": {"host_band_gap_eV": 5.8, "stable_charges": [1, -1], "transition_levels": [{"charges": "+1/-1", "above_valence_band_eV": 1.81, "below_conduction_band_eV": 3.99}]}, "ground_state": {"method": "r²SCAN", "program": "our DFT code", "energy_above_hull_meV_per_atom": 0, "magnetic_order": "none"}, "notes_on_the_results": {"notes": ["VASP then ran DD-RSH-CAM on three of the defect's structures and on the perfect cell, with the atoms held. Those are the states that were stable in r²SCAN or might become so, and the hybrid hasn't tested any other charge. The valence-band top is the perfect cell's highest level, moved by r²SCAN's step from its k-point to the true top, and the gap of 5.8 eV is DD-RSH-CAM's by our DFT code. DD-RSH-CAM's share of exact exchange falls from 100% at short range to 25% at long range, which is the inverse of the crystal's electronic permittivity, and is half way between at 0.4 Å.", "As the Fermi level rises through the gap, the defect's charge goes from +1 to −1. (+1/−1) lies 1.81 eV above the valence-band top and 3.99 eV below the conduction-band bottom. It takes more than one electron at once (negative U), and there the charge 0 lies 0.27 eV higher.", "Counting from the valence-band top, the study from r²SCAN's energies, in HSE06's gap of 4.4 eV, has (+1/0) unsettled at 0.59 eV; (0/−1) at 0.70 eV. That puts (0/−1) 3.71 eV below HSE06's conduction-band bottom. That study's energy at a charge of 0 isn't plain r²SCAN's, whose self-interaction tends to spread a carrier. The trapped hole's energy is taken from its orbital, as calculated in the same structure without that carrier.", "At a charge of −1, it has 4 O at 1.93 to 2.11 Å, where Zn had 4 O at 1.97 to 2.00 Å. At a charge of +1, it has 4 O at 1.84 to 1.96 Å, where Zn had 4 O at 1.97 to 2.00 Å, and lies 0.3 Å off the site, and 2 O atoms have moved 0.8 to 0.9 Å off their sites.", "At a charge of +1, DD-RSH-CAM leaves a force of 1.3 eV/Å, net of any in the perfect cell, on an atom, so that state might gain up to some tenths of an eV by relaxing. With self-interaction taken out, the study in r²SCAN traps a hole 0.70 eV from the valence-band top, at a charge of 0. Methods can differ by half an eV or more on such a carrier, even on one structure."]}, "run_times": {"this_property": ["Our DFT code, r²SCAN DFPT permittivity and Born charges with their ground state (24 atoms, 24 k-points, further k-points of its own for the field's response): 25 s on 16 vCPUs (AMD EPYC).", "Our DFT code, RPA@r²SCAN dielectric matrix at one q-point with its ground state (24 atoms, 3 k-points, 1,744 empty bands, 150 eV screening cutoff): 49 s on 16 vCPUs (AMD EPYC).", "Our DFT code, DD-RSH-CAM single point (24 atoms, 20 k-points): 2.1 min on 16 vCPUs (AMD EPYC).", "Our DFT code, DD-RSH-CAM's screened stand-in single point with band energies (24 atoms, 20 k-points, bands at 1 k-point): 2.2 min on 16 vCPUs (AMD EPYC).", "Our DFT code, r²SCAN single point (24 atoms, 24 k-points): 13 s on 4 vCPUs (AMD EPYC).", "Our DFT code, HSE06 single point with band energies (24 atoms, 20 k-points, bands at 1 k-point): 2.6 min on 16 vCPUs (AMD EPYC).", "Our DFT code, r²SCAN single point with band energies (24 atoms, 50 k-points, bands at 4 k-points): 10 s on 16 vCPUs (AMD EPYC).", "Our DFT code, r²SCAN DFPT Γ-point phonons, permittivity and Born charges with their ground state (24 atoms, 24 k-points, further k-points of its own for the field's response): 72 s on 16 vCPUs (AMD EPYC).", "pydefect, finite-size charge corrections, 18 runs: 2 to 4 s each on 4 vCPUs, summing to 46 s.", "Its runs, timed or not, include those on the perfect crystal, and the semilocal search for the defect's structures."]}}